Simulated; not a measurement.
{"formula": "RbBiCoCl6", "space_group": "C2", "property": "relaxed structure and formation energy", "method": {"name": "r²SCAN+U+rVV10 (U = 2.3 eV on Co)", "program": "dft", "known_error": "On oxides and halides with a U in our tests, it missed measured formation enthalpies by 0.03 eV per atom and volumes by 2% on average. Its competing phases and elements may have used any of our builds. Put on one zero, their energies agreed within 0.13 meV per atom in nine of ten, but about one magnetic run in fifty ended in another state."}, "notes": ["A learned potential took the relaxation's first steps, and DFT finished it. No distortion of lower symmetry was looked for, except any that an order of spins or orbitals brings, so the crystal may be unstable against one.", "The values with spin–orbit coupling rest on a further run, with no atom moved and the spins started along c. All the others leave it out. In our tests on four compounds of Pb, formation energies lay 0.12 eV per atom below measured enthalpies on average without the coupling, and 0.03 below with it.", "The hull is built from a list of measured and predicted phases of these elements, in the same method. Most of those were relaxed by a learned potential and then loosely by DFT, which in a few left the potential's cell as it was.", "The energies of the metals with a U, and of O₂, F₂ and Cl₂, each have a shift that is fitted to measured formation enthalpies.", "A label such as Cl1 counts that element's sites, in the structure's order.", "The crystal's structure is within 0.1 Å of space group P312.", "The formation energy is relative to bcc Rb, rhombohedral Bi, Co's fitted energy and Cl₂'s fitted energy.", "Our list of phases has no other structure of this formula, so none was compared.", "In our tests on five chlorides and bromides, the gap in r²SCAN with a U was up to 1.5 eV too narrow.", "With spin–orbit coupling a gap in r²SCAN+U+rVV10 is usually too narrow, so it needn't be nearer the real one than the gap without.", "r²SCAN+U+rVV10 can choose the wrong magnetic order, or give one to a crystal that really has none.", "With a U, an order of the d orbitals can distort a crystal far more than it really does."], "caution": "Some of these results are doubtful; see the notes after them.", "structure": {"cell": {"a": 6.706, "b": 11.704, "c": 7.041, "beta": 90.07}, "sites": [["Rb", "2a", 0, 0, 0], ["Bi", "2b", 0, 0.3338, 0.5], ["Co", "2b", 0, 0.6665, 0.5], ["Cl", "4c", 0.1251, 0.5141, 0.7111], ["Cl", "4c", 0.162, 0.8081, 0.708], ["Cl", "4c", 0.2049, 0.1775, 0.7079]], "relaxed_in": "r²SCAN+U+rVV10 (U = 2.3 eV on Co)", "before_relaxation": {"source": "a calculated one from the Alexandria database", "space_group": "P312", "cell": {"a": 6.823, "c": 7.3}, "sites": [["Rb", "1a", 0, 0, 0], ["Bi", "1d", "1/3", "2/3", 0.5], ["Co", "1f", "2/3", "1/3", 0.5], ["Cl", "6l", 0.3896, 0.0302, 0.2991]]}}, "values": {"formation_energy_eV_per_atom": -1.36, "energy_above_hull_meV_per_atom": 40, "band_gap_eV": 3.15, "gap_is_direct": true, "least_direct_gap_eV": 3.15, "density_g_per_cm3": 3.4, "volume_Å3_per_atom": 30.7, "magnetic_order": "ferromagnetic", "kind_of_order_is_decided_in_this_method": false, "net_moment_μB_per_formula_unit": 3.0, "formation_energy_with_spin_orbit_eV_per_atom": -1.311, "band_gap_with_spin_orbit_eV": 2.99, "dimensions_of_bonding": 3, "is_polar": false, "nearest_neighbours_Å": {"Co–Cl": 2.46, "Bi–Cl": 2.71, "Rb–Cl": 3.23}, "neighbours": {"Rb": "6 Cl (4 at 3.23 and 2 at 3.24 Å) [RbCl₆ octahedron, angles 84 to 100°]", "Bi": "6 Cl (2 at 2.71 and 4 at 2.72 Å) [BiCl₆ octahedron, angles 78 to 97°]", "Co": "6 Cl (2 at 2.46 and 4 at 2.47 Å) [CoCl₆ octahedron, angles 87 to 97°]", "Cl1": "1 Co at 2.47 Å, 1 Bi at 2.71 Å (Co–Cl–Bi 97°) and 1 Rb at 3.24 Å", "Cl2": "1 Co at 2.46 Å, 1 Bi at 2.72 Å (Co–Cl–Bi 97°) and 1 Rb at 3.23 Å", "Cl3": "1 Co at 2.47 Å, 1 Bi at 2.72 Å (Co–Cl–Bi 97°) and 1 Rb at 3.23 Å"}, "shortest_distances_of_other_pairs_Å": {"Bi–Co": 3.88}, "lowest_mixture_of_other_formulas": [{"formula": "RbBi2Cl7", "space_group": "P-1", "share_of_atoms": 0.37, "formation_energy_eV_per_atom": -1.407, "structure_is_by_analogy": true}, {"formula": "CoCl2", "space_group": "R-3m", "share_of_atoms": 0.333, "formation_energy_eV_per_atom": -1.06, "structure_is_from": "the Materials Project"}, {"formula": "Rb2BiCl5", "space_group": "Pnma", "share_of_atoms": 0.296, "formation_energy_eV_per_atom": -1.773, "structure_is_from": "Alexandria"}], "energy_above_that_mixture_meV_per_atom": 40}, "notes_on_the_results": {"notes": ["Another state ties with parallel spins, which are shown by convention.", "The lowest orders that were compared lie within 1 meV per magnetic atom of each other, so in this method the crystal would order only below about 10 K, if at all, unless other pairs of spins couple more strongly.", "The crystal's relaxation began in space group P312 with 9 atoms in the primitive cell, and didn't keep that symmetry.", "Through its 6 Cl, Bi shares edges with 3 Co. Through its 6 Cl, Co shares edges with 3 Bi. That count leaves out Rb.", "The magnetic order is undecided, since the lowest states are too close to rank with confidence.", "Occupations of the d shells' natural orbitals, out of 1 for each spin, with U = 2.3 eV on Co: Co, majority 1.00 × 5 and minority 1.00, 0.99, 0.13 × 2, 0.03.", "The electrons with a U may settle in several states, and this is the lowest that a search found in this cell. The orbitals with a U have less symmetry than the starting structure, and the atoms were free to follow.", "The band gap is direct, at a point near k = (0.14, 0.01, −0.5). Both edges of the gap belong to the minority spin. The conduction bands are as low at Γ, to within 0.01 eV. Here k is in the reciprocal axes of the conventional cell."]}, "run_times": {"relaxation_and_ground_state": ["The learned potential PET-OMat, first guess at the structure, which DFT may not use (9 atoms): 9 s on 4 vCPUs (Intel Xeon).", "r²SCAN+U+rVV10 single point (9 atoms, 4×4×4 k-mesh, spin-polarised): 50 s on 4 vCPUs (Intel Xeon).", "r²SCAN+U+rVV10 search for the lowest filling of the orbitals, 3 runs (9 atoms, 12 k-points, spin-polarised, light settings): 31 s to 1.9 min each on 4 vCPUs (Intel Xeon), summing to 3.2 min.", "r²SCAN+U+rVV10 single point, 15 runs: from 6 s (9 atoms, 3×3×3 k-mesh, light settings) to 31 s (9 atoms, 4×4×4 k-mesh, spin-polarised) on 4 vCPUs, summing to 3.3 min.", "r²SCAN+U+rVV10 single point, 2 runs (18 atoms, 12 k-points, spin-polarised, light settings): 9 to 12 s each on 16 vCPUs (Intel Xeon).", "r²SCAN+U+rVV10 relaxation, 6 runs (spin-polarised): from 16 s (9 atoms, 144 k-points, 2 steps) to 54 s (18 atoms, 90 k-points, 2 steps) on 16 vCPUs (Intel Xeon), summing to 2.8 min.", "r²SCAN+U+rVV10 single point with band energies, 3 runs (9 atoms, 180 k-points, spin-polarised): from 28 s (bands at 34 k-points) to 55 s (bands at 78 k-points) on 16 vCPUs (Intel Xeon), summing to 2.0 min.", "r²SCAN+U+rVV10 single point with band energies (9 atoms, 3×3×3 k-mesh, bands at 18 k-points, spin-polarised): 28 s on 4 vCPUs (Intel Xeon).", "r²SCAN+U+rVV10+SOC single point with band energies, 2 runs (9 atoms, 3×3×3 k-mesh): 22 s (bands at 18 k-points) and 32 s (with a search for the band edges over many further k-points) on 16 vCPUs (Intel Xeon).", "Together these used 2.2 vCPU-hours."]}}